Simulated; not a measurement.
{"formula": "Ag2ZnSiS4", "space_group": "Pc", "property": "point defect", "of": {"defect": "Zn on Si's site"}, "method": {"name": "HSE06 supercell at one k-point, with the atoms held where r²SCAN left them after a search in PBEsol, and corrected for its size", "program": "VASP 6.6.1, with our DFT code for the band gap and the permittivities, and pydefect 0.10.1 for the correction", "known_error": "This sort of defect wasn't checked systematically, but donors' levels deeper than 0.1 eV were 0.3 eV from measured ones on average, and anion vacancies' 0.5 eV."}, "notes": ["Charges from +4 to −2 were calculated, in a supercell of 64 atoms whose images lie 12.1 Å apart. There, at one mean-value k-point, away from Γ, VASP relaxed 22 defect structures with PBEsol, and then, with r²SCAN, the best at each charge that the defect held. A relaxation stops, often at its first step in the second functional, once it is predicted to gain under 4 meV more in the first or 8 meV in the second, and that gain is counted. One that runs out of steps may have up to 50 meV left. The size correction (after Kumagai and Oba) uses a static permittivity of 8.5 to 8.7 by axis.", "This Zn has no valence electron left to give once the defect's charge is −2, so at 0 the further holes are on the host's atoms, some of which may have formed a new bond. Only the nearest neighbours are listed, so longer bonds may be left out.", "The remaining notes are on the crystal's structure and ground state.", "r²SCAN puts Cu's and Ag's filled d levels too high, so such a compound's gap is typically 0.6 to 1.1 eV too narrow, and can close."], "caution": "Some of these results are doubtful; see the notes after them.", "values": {"host_band_gap_eV": 2.95, "stable_charges": [1, 0, -1, -2], "transition_levels": [{"charges": "+1/0", "above_valence_band_eV": 0.19, "below_conduction_band_eV": 2.76}, {"charges": "0/-1", "above_valence_band_eV": 0.91, "below_conduction_band_eV": 2.04}, {"charges": "-1/-2", "above_valence_band_eV": 1.05, "below_conduction_band_eV": 1.9}]}, "structure": {"cell": {"a": 6.427, "b": 6.553, "c": 10.163, "beta": 128.8}, "sites": [["Ag", "2a", 0, 0.1536, 0], ["Ag", "2a", 0.234, 0.3205, 0.7475], ["Zn", "2a", 0.7418, 0.3142, 0.242], ["Si", "2a", 0.4979, 0.184, 0.4951], ["S", "2a", 0.1529, 0.1994, 0.4816], ["S", "2a", 0.4096, 0.3156, 0.2733], ["S", "2a", 0.6124, 0.1265, 0.0075], ["S", "2a", 0.8166, 0.3406, 0.7188]], "relaxed_in": "r²SCAN", "starting_structure": "a calculated one from the Materials Project"}, "ground_state": {"method": "r²SCAN", "program": "our DFT code", "energy_above_hull_meV_per_atom": 0, "magnetic_order": "none"}, "notes_on_the_results": {"notes": ["VASP then ran HSE06 on four of the defect's structures and on the perfect cell, with the atoms held. Those are the states that were stable in r²SCAN or might become so, and the hybrid hasn't tested any other charge. The valence-band top is the perfect cell's highest level, moved by r²SCAN's step from its k-point to the true top, and the gap of 3.0 eV is HSE06's by our DFT code.", "As the Fermi level rises through the gap, the defect's charge goes from +1 to 0, then −1, then −2. (+1/0) lies 0.19 eV above the valence-band top and 2.76 eV below the conduction-band bottom. (0/−1) lies 0.91 eV above the valence-band top and 2.04 eV below the conduction-band bottom. (−1/−2) lies 1.05 eV above the valence-band top and 1.90 eV below the conduction-band bottom.", "Counting from the valence-band top, the study from r²SCAN's energies, in the same gap, has (+1/−1) at 0.49 eV; (−1/−2) at 1.36 eV.", "At a charge of −2, it has 4 S at 2.30 Å, where Si had 4 S at 2.14 Å. At a charge of −1, with one unpaired electron and 45% of the atoms' spin on four S, it has 4 S at 2.29 to 2.31 Å, where Si had 4 S at 2.14 Å. At a charge of 0, it has 4 S at 2.20 to 2.47 Å, where Si had 4 S at 2.14 Å, and lies 0.6 Å off the site, and one S atom has moved 1.0 Å off its site. At a charge of +1, with one unpaired electron and 42% of the atoms' spin on two S and one Ag, it has 4 S at 2.19 to 2.47 Å, where Si had 4 S at 2.14 Å, and lies 0.5 Å off the site, and one S atom has moved 1.0 Å off its site.", "The charge −1 is stable by only 0.07 eV, which is within this method's error, so it may not be stable at all. HSE06 often makes so wide a gap too narrow, by a few tenths of an eV or, in the widest, by over 2 eV, so levels may lie further from one edge or both than is given, and one just inside the true gap may be missed."]}, "run_times": {"this_property": ["Our DFT code, r²SCAN single point (16 atoms, 36 k-points): 14 s on 4 vCPUs (AMD EPYC).", "Our DFT code, HSE06 single point with band energies (16 atoms, 36 k-points, bands at 1 k-point): 2.1 min on 16 vCPUs (AMD EPYC).", "Our DFT code, r²SCAN single point with band energies (16 atoms, 60 k-points, bands at 4 k-points): 22 s on 4 vCPUs (AMD EPYC).", "Our DFT code, r²SCAN DFPT Γ-point phonons, permittivity and Born charges with their ground state (16 atoms, 48 k-points, further k-points of its own for the field's response): 1.8 min on 16 vCPUs (AMD EPYC).", "pydefect, finite-size charge corrections, 31 runs: 2 to 3 s each on 4 vCPUs (AMD EPYC), summing to 74 s.", "Its runs, timed or not, include those on the perfect crystal, and the semilocal search for the defect's structures."]}}